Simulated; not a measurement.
{"formula": "Na2SrCaCl6", "space_group": "R3", "property": "relaxed structure and formation energy", "method": {"name": "r²SCAN+rVV10", "program": "dft"}, "notes": ["A learned potential took the relaxation's first steps, and DFT finished it. No distortion of lower symmetry was looked for, except any that an order of spins or orbitals brings, so the crystal may be unstable against one.", "The hull is built from a list of measured and predicted phases of these elements, in the same method. Most of those were relaxed by a learned potential and then loosely by DFT, which in a few left the potential's cell as it was.", "A label such as Na1 counts that element's sites, in the structure's order.", "The formation energy is relative to bcc Na, fcc Sr (ferromagnetic in r²SCAN+rVV10, unlike the real metal; the moments lower that metal by about 8 meV per Sr atom), fcc Ca and Cl₂ molecules.", "Our list of phases has no other structure of this formula, so none was compared.", "The gap of a halide in r²SCAN+rVV10 is typically 25 to 35% too narrow, by our tests."], "structure": {"cell": {"a": 7.025, "c": 18.862}, "sites": [["Na", "3a", 0, 0, 0], ["Na", "3a", 0, 0, 0.4961], ["Sr", "3a", 0, 0, 0.2003], ["Ca", "3a", 0, 0, 0.6959], ["Cl", "9b", 0.0156, 0.7115, 0.5999], ["Cl", "9b", 0.0247, 0.3533, 0.764]], "relaxed_in": "r²SCAN+rVV10", "before_relaxation": {"source": "a calculated one from the Alexandria database", "space_group": "R3", "cell": {"a": 7.153, "c": 19.235}, "sites": [["Na", "3a", 0, 0, 0], ["Na", "3a", 0, 0, 0.497], ["Sr", "3a", 0, 0, 0.2008], ["Ca", "3a", 0, 0, 0.6972], ["Cl", "9b", 0.0062, 0.707, 0.6029], ["Cl", "9b", 0.0287, 0.3506, 0.7665]]}}, "values": {"formation_energy_eV_per_atom": -2.546, "energy_above_hull_meV_per_atom": 35, "cohesive_energy_eV_per_atom": 3.98, "band_gap_eV": 6.14, "gap_is_direct": true, "least_direct_gap_eV": 6.14, "density_g_per_cm3": 2.39, "volume_Å3_per_atom": 26.87, "magnetic_order": "none", "dimensions_of_bonding": 3, "is_polar": true, "nearest_neighbours_Å": {"Na–Cl": 2.71, "Ca–Cl": 2.72, "Sr–Cl": 2.85}, "neighbours": {"Na1": "6 Cl (3 at 2.71 and 3 at 2.85 Å) [NaCl₆ octahedron, angles 83 to 100°]", "Na2": "6 Cl (3 at 2.74 and 3 at 2.86 Å) [NaCl₆ octahedron, angles 78 to 101°]", "Sr": "6 Cl (3 at 2.85 and 3 at 2.92 Å) [SrCl₆ octahedron, angles 81 to 102°]", "Ca": "6 Cl (3 at 2.72 and 3 at 2.76 Å) [CaCl₆ octahedron, angles 82 to 100°]", "Cl1": "2 Na at 2.71 and 2.86 Å, 1 Ca at 2.76 Å and 1 Sr at 2.85 Å", "Cl2": "1 Ca at 2.72 Å, 2 Na at 2.74 and 2.85 Å and 1 Sr at 2.92 Å"}, "shortest_distances_of_other_pairs_Å": {"Na–Ca": 3.77, "Na–Sr": 3.78}, "lowest_mixture_of_other_formulas": [{"formula": "NaCl", "space_group": "Fm-3m", "share_of_atoms": 0.4, "formation_energy_eV_per_atom": -2.147, "structure_is_from": "the Materials Project"}, {"formula": "CaCl2", "space_group": "Pbca", "share_of_atoms": 0.3, "formation_energy_eV_per_atom": -2.808, "structure_is_by_analogy": true}, {"formula": "SrCl2", "space_group": "Pnma", "share_of_atoms": 0.3, "formation_energy_eV_per_atom": -2.932, "structure_is_by_analogy": true}], "energy_above_that_mixture_meV_per_atom": 35}, "notes_on_the_results": {"notes": ["Through its 6 Cl, Na1 shares a face with 1 Sr, edges with 3 Ca, and corners with 6 Na (Na–Cl–Na 131 to 136°) and 3 Sr. Through its 6 Cl, Na2 shares a face with 1 Ca, edges with 3 Sr, and corners with 6 Na (Na–Cl–Na 131 to 136°) and 3 Ca. Through its 6 Cl, Sr shares a face with 1 Na, edges with 3 Na, and corners with 3 Na and 6 Ca. Through its 6 Cl, Ca shares a face with 1 Na, edges with 3 Na, and corners with 3 Na and 6 Sr.", "The CaCl₂ in the mixture lies 10 meV per atom below a measured form, which is in space group Pnnm (COD 1011280).", "The SrCl₂ in the mixture lies 9 meV per atom below a measured form, which is in space group Fm-3m (COD 1541509).", "No moments survive from a start with parallel spins.", "The band gap is direct, at Γ."], "on_the_method": {"known_error": "On compounds with a large volume per atom in our tests, it missed measured formation enthalpies by 0.06 eV per atom and volumes by 1.7% on average. Its competing phases and elements may have used any of our builds. Put on one zero, their energies agreed within 0.13 meV per atom in nine of ten, but about one magnetic run in fifty ended in another state."}}, "run_times": {"relaxation_and_ground_state": ["The learned potential PET-MAD, first guess at the structure, which DFT may not use (10 atoms): 12 s on 4 vCPUs (AMD EPYC).", "r²SCAN+rVV10 single point, 2 runs (10 atoms): 19 s (162 k-points) and 20 s (50 k-points, spin-polarised) on 4 vCPUs (Intel Xeon).", "r²SCAN+rVV10 relaxation (10 atoms, 50 k-points, 5 steps): 13 s on 16 vCPUs (Intel Xeon).", "r²SCAN+rVV10 single point with band energies, 2 runs (10 atoms, 50 k-points): 12 s (bands at 3 k-points) and 23 s (bands at 40 k-points) on 4 vCPUs (Intel Xeon).", "Together these used 9.2 vCPU-minutes."]}}